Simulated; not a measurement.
{"formula": "SrCoIrB2", "space_group": "I-4m2", "property": "electric field gradients and quadrupole couplings", "method": {"name": "r²SCAN", "program": "dft", "known_error": "These runs use's own PAW data, which differ from the ground state's."}, "notes": ["The gradients are for atoms at rest. Vzz is the tensor's principal value of largest size. A coupling is the size of eQVzz/h, for the isotope's tabulated quadrupole moment Q (Stone, IAEA, INDC(NDS)-0833, 2021).", "Spin–orbit coupling is left out, which can move the gradients at and beside Ir. In our tests it moved some heavy elements' by next to nothing, and Bi's in Bi₂Se₃ by over half.", "The remaining notes are on the crystal's structure and ground state.", "r²SCAN puts the magnetic metals Cr, Fe and Co too low in energy beside many of their compounds, so one that has been made can seem unstable, most of all where that element is among its competing phases."], "caution": "Some of these results are doubtful; see the notes after them.", "structure": {"cell": {"a": 3.763, "c": 10.653}, "sites": [["Sr", "2a", 0, 0, 0], ["Co", "2c", 0, 0.5, 0.25], ["Ir", "2d", 0, 0.5, 0.75], ["B", "4e", 0, 0, 0.3251]], "relaxed_in": "r²SCAN", "starting_structure": "a calculated one from the Alexandria database"}, "values": {"sites": {"Sr": {"Vzz_1e21_V_per_m2": -9.41, "asymmetry": 0.0, "isotope": "87Sr", "quadrupole_coupling_size_MHz": 69.4, "highest_NQR_line_MHz": 11.6}, "Co": {"Vzz_1e21_V_per_m2": -0.01}, "Ir": {"Vzz_1e21_V_per_m2": 34.6, "asymmetry": 0.0, "Vzz_axis": "along c", "isotope": "191Ir", "quadrupole_coupling_size_MHz": 683, "highest_NQR_line_MHz": 342}, "B": {"Vzz_1e21_V_per_m2": 1.21, "asymmetry": 0.44, "isotope": "11B", "quadrupole_coupling_size_MHz": 1.18, "highest_NQR_line_MHz": 0.611}}}, "ground_state": {"method": "r²SCAN", "program": "dft", "energy_above_hull_meV_per_atom": 39, "magnetic_order": "none"}, "notes_on_the_results": {"notes": ["By Löwdin's projections in the DFT code, Ir's d orbitals hold 7.78 electrons, and dxy + dx²−y² − (dxz + dyz)/2 − dz² is −0.26, with z along the axis of Vzz. These counts move charge from anions to cations, so they compare only between sites with like neighbours, and to about 0.03 electron. A positive imbalance makes Vzz more positive, but uneven p orbitals, which aren't counted, often outweigh it.", "The gradient at Ir is less sure than the known error says.", "At Sr, Co and B, a coarser mesh of k-points may change the gradient by up to a quarter, or by 0.04 × 10²¹ V/m² where it is small.", "At Co the asymmetry comes out as 0.00, and 59Co's coupling and highest NQR line as 0.092 and 0.02 MHz. Only Vzz is given as a value, and it shows only that the gradient is near zero, since in a metal so small a one may be mostly the k-mesh's noise."]}, "run_times": {"this_property": ["r²SCAN single point with electric field gradients (5 atoms, 6,561 k-points): 73 s on 4 vCPUs (Intel Xeon).", "r²SCAN single point with electric field gradients on a coarser k-mesh as a check (5 atoms, 2,304 k-points): 83 s on 4 vCPUs (Intel Xeon).", "r²SCAN single point (5 atoms, 1,200 k-points): 13 s on 4 vCPUs (AMD EPYC).", "Together these used 11 vCPU-minutes."]}}